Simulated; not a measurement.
{"formula": "Rh2Se2BrCl", "space_group": "Cm", "property": "spin–orbit splittings at the band edges", "method": {"name": "r²SCAN with spin–orbit coupling", "program": "dft", "known_error": "In our tests on 11 semiconductors with no atom heavier than tellurium, r²SCAN's split-off energies were typically 5% under the measured ones (in Carrier and Wei, arXiv:cond-mat/0403409), while its gaps are usually too narrow, and its spin splittings have had only one test against measurement (Sakano et al., arXiv:1205.3005)."}, "notes": ["The bands, and so the gap, were made self-consistent with spin–orbit coupling, with no atom moved.", "Coordinates of k are in the reciprocal axes of the conventional cell."], "caution": "The crystal's structure or ground state is in some doubt; see the notes after the results.", "values": {"r²SCAN_gap_without_the_coupling_eV": 0.97, "r²SCAN_gap_with_the_coupling_eV": 0.95, "valence_top_at": "near k = (1, 0, −0.46)", "conduction_bottom_at": "near k = (0.94, 0, −0.49)", "valence_spin_splitting_meV": 4, "valence_spin_splitting_coefficient_α_eV_Å": "under 0.05", "conduction_spin_splitting_meV": 2, "conduction_spin_splitting_coefficient_α_eV_Å": "under 0.05"}, "structure": {"cell": {"a": 12.878, "b": 3.528, "c": 6.447, "beta": 117.49}, "sites": [["Rh", "2a", 0, 0, 0], ["Rh", "2a", 0.4966, 0, 0.4821], ["Se", "2a", 0.607, 0, 0.2663], ["Se", "2a", 0.8874, 0, 0.2153], ["Br", "2a", 0.1298, 0, 0.7895], ["Cl", "2a", 0.3807, 0, 0.7048]], "relaxed_in": "r²SCAN+rVV10", "starting_structure": "a calculated one from the Open Quantum Materials Database"}, "ground_state": {"method": "r²SCAN+rVV10", "program": "dft", "energy_above_hull_meV_per_atom": 10, "magnetic_order": "none"}, "notes_on_the_results": {"notes": ["Without the coupling, neither edge is a threefold level that lies clear of the other bands, so no split-off energy is given.", "Spins at the valence edge: the band's two branches lie 3.9 meV apart. The edge lies 0.046 Å⁻¹ from the zone-boundary point k = (1, 0, −0.5), where time reversal makes them meet, and 1.6 meV higher than the band there. Near that point they have no splitting that is linear in k, or one with a coefficient under 0.05 eV Å. The fit gives about 0.043, which is too small to be resolved here.", "Spins at the conduction edge: the band's two branches lie 1.7 meV apart. The edge lies 0.029 Å⁻¹ from the zone-boundary point k = (1, 0, −0.5), where time reversal makes them meet, and under 1 meV lower than the band there. Near that point they have no splitting that is linear in k, or one with a coefficient under 0.05 eV Å. The fit gives about 0.040, which is too small to be resolved here.", "The remaining notes are on the crystal's structure and ground state.", "In our tests on compounds of Rh, Ir, Pd, Pt or Au with oxygen or a halogen, so narrow a gap in r²SCAN+rVV10 was typically 45 to 65% narrower than HSE06's, which may itself be too wide."]}, "run_times": {"this_property": ["r²SCAN single point, 2 runs (6 atoms): 7 s (80 k-points) and 14 s (288 k-points) on 4 vCPUs (AMD EPYC).", "r²SCAN single point with band energies, 2 runs (6 atoms, 80 k-points): 8 s (bands at 28 k-points) and 18 s (bands at 143 k-points) on 4 vCPUs (AMD EPYC).", "r²SCAN+SOC single point with band energies (6 atoms, 80 k-points, with a search for the band edges over many further k-points): 15 s on 16 vCPUs (AMD EPYC).", "Together these used 7.1 vCPU-minutes."]}}